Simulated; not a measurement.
{"formula": "CaLa2Se4", "space_group": "P2/m", "property": "refractive index and optical absorption", "method": {"name": "r²SCAN+rVV10 by independent particles, moved to HSE06's gap, without excitons, local fields, phonons or spin–orbit coupling", "program": "dft", "known_error": "In our tests on 54 crystals with direct gaps over 1.2 eV, it missed the refractive index measured below the gap by 3% on average, while Abbe numbers were about a quarter too high, and absorption near the edge was often only half the measured."}, "notes": ["r²SCAN+rVV10 misplaces the f levels of La, so the transitions from or to them are unreliable.", "The onsets share the error of HSE06's gap. In our tests on 150 semiconductors to which it gave 1 to 4 eV, HSE06 missed the measured gap by 0.3 eV on average, and was up to about 1 eV too narrow in ionic ones.", "The remaining notes are on the crystal's structure and ground state.", "The gap in r²SCAN+rVV10 is typically 20 to 30% too narrow, by our tests."], "caution": "Some of these results are doubtful; see the notes after them.", "structure": {"cell": {"a": 7.447, "b": 4.351, "c": 7.155, "beta": 108.93}, "sites": [["Ca", "1a", 0, 0, 0], ["La", "1f", 0, 0.5, 0.5], ["La", "1g", 0.5, 0, 0.5], ["Se", "2m", 0.24, 0, 0.7409], ["Se", "2n", 0.2513, 0.5, 0.2452]], "relaxed_in": "r²SCAN+rVV10", "starting_structure": "a guess, made by putting other elements into a structure that a learned potential had relaxed, and scaling its cell"}, "values": {"refractive_index_at_long_wavelengths": 2.43, "electronic_permittivity": 5.88, "refractive_index_at_589_nm": 2.65, "refractive_index_at_589_nm_by_polarisation": {"at 37° from c": 2.57, "along b": 2.67, "at 18° from a": 2.72}, "birefringence_at_long_wavelengths": 0.114, "birefringence_at_589_nm": 0.147, "abbe_number": null, "onset_of_direct_absorption_at_1_per_μm_eV": 2.64, "onset_above_band_gap_eV": 0.63, "onset_of_direct_absorption_at_10_per_μm_eV": 3.02, "direct_absorption_at_589_nm_per_μm": 0.074, "efficiency_of_an_ideal_solar_cell_0.5_μm_thick_by_direct_absorption_percent": 10.0}, "ground_state": {"method": "r²SCAN+rVV10", "program": "dft", "energy_above_hull_meV_per_atom": 125, "magnetic_order": "none"}, "notes_on_the_results": {"notes": ["Every transition is moved up by 0.37 eV, which makes the least direct gap 2.02 eV, as in HSE06. That is also its band gap, to within 0.02 eV.", "The transition across r²SCAN+rVV10's least direct gap, at Γ, is weak: its Kane energy 2|p|²/m is 0.04 eV, as a mean over polarisations. The first transition at that point whose mean Kane energy is 1 eV or more lies 0.99 eV higher.", "Direct absorption that is under 1 per μm, but can still matter in a thick piece, begins at the least direct gap of 2.02 eV.", "Some polarisation reaches 1 per μm at 2.62 eV, and at 2.85 eV all of them do, a spread of 0.22 eV. The first polarisation lies at 11° from c and the last at 40° from a, 80° apart.", "Up to 9 eV, the mean ε₂, smoothed by 0.1 eV, has peaks of 5.6 at 3.7 eV, 6.0 at 4.8 eV and 8.6 at 6.3 eV.", "Light of 589 nm lies above the direct gap, so the index there is the real part of a complex one, which we haven't tested and which can change fast with the wavelength. The mean index rises by 0.2499 from 656 to 486 nm, for an Abbe number of 6.6, which doesn't count, since the crystal absorbs at or near those wavelengths.", "Sunlight (AM1.5G) offers 14.5 mA/cm² above the band gap of 2.00 eV, of which a film 500 nm thick on a mirror, with no reflection at its front, absorbs 6.5. With only the radiative loss of a perfect absorber with that gap, a film's efficiency would be 10.0%.", "Spin–orbit coupling, which is left out, narrows the band gap by 0.06 eV, and may move the onsets by as much.", "The remaining notes are on the crystal's structure and ground state.", "Another structure of this formula, one built by analogy with a form of SrLa₂Se₄, in space group I-42d, lies 119 meV per atom below the crystal."]}, "run_times": {"this_property": ["HSE06 single point with band energies (7 atoms, 48 k-points, bands at 7 k-points): 25 s on 16 vCPUs (AMD EPYC).", "r²SCAN+rVV10 single point with independent-particle optics (7 atoms, 80 k-points, 116 bands, k·p interpolation between the k-points): 69 s on 4 vCPUs (AMD EPYC).", "r²SCAN+rVV10 single point with independent-particle optics (7 atoms, 80 k-points, 1 k-point for the optics, 44 empty bands): 27 s on 4 vCPUs (AMD EPYC).", "Together these used 13 vCPU-minutes."]}}